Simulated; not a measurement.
{"formula": "Na2In2As3", "space_group": "C2/m", "property": "relaxed structure and formation energy", "method": {"name": "r²SCAN+rVV10", "program": "dft"}, "notes": ["A learned potential took the relaxation's first steps, and DFT finished it. No distortion of lower symmetry was looked for, except any that an order of spins or orbitals brings, so the crystal may be unstable against one.", "The hull is built from a list of measured and predicted phases of these elements, in the same method. Most of those were relaxed by a learned potential and then loosely by DFT, which in a few left the potential's cell as it was.", "A label such as Na1 counts that element's sites, in the structure's order.", "The formation energy is relative to bcc Na, fcc In and grey As.", "Our list of phases has no other structure of this formula, so none was compared."], "caution": "Some of these results are doubtful; see the notes after them.", "values": {"formation_energy_eV_per_atom": -0.418, "energy_above_hull_meV_per_atom": 61, "cohesive_energy_eV_per_atom": 2.81, "band_gap_eV": 0.0, "states_at_fermi_level_per_eV_per_atom": 0.13, "unenhanced_sommerfeld_coefficient_mJ_per_K2_per_mol_of_atoms": 0.3, "density_g_per_cm3": 4.83, "volume_Å3_per_atom": 24.57, "magnetic_order": "none", "dimensions_of_bonding": 3, "is_polar": false, "nearest_neighbours_Å": {"As–As": 2.48, "In–As": 2.63, "Na–As": 2.94}, "neighbours": {"Na1": "7 As at 2.94 to 3.48 Å, 1 Na at 3.33 Å and 2 In at 3.45 Å", "Na2": "6 As at 3.03 to 3.29 Å [NaAs₆ octahedron]", "In1": "4 As (2 at 2.66, 1 at 2.67 and 1 at 2.95 Å) and 1 In at 3.27 Å [InAs₄, with angles of 101, 109, 111 and 116°]", "In2": "4 As (1 at 2.63, 1 at 2.72 and 2 at 2.73 Å) [InAs₄ tetrahedron, angles 105 to 114°]", "As1": "4 In (1 at 2.67, 2 at 2.73 and 1 at 2.95 Å) and 3 Na (2 at 3.11 and 1 at 3.13 Å)", "As2": "3 In (2 at 2.66 and 1 at 2.72 Å) and 4 Na (1 at 3.01, 2 at 3.25 and 1 at 3.29 Å)", "As3": "1 As at 2.48 Å, 1 In at 2.63 Å and 6 Na (2 at 2.94, 2 at 3.03 and 2 at 3.48 Å)"}, "lowest_mixture_of_other_formulas": [{"formula": "InAs", "space_group": "F-43m", "share_of_atoms": 0.429, "formation_energy_eV_per_atom": -0.36, "structure_is_from": "the Materials Project"}, {"formula": "Na3InAs2", "space_group": "P2_1/c", "share_of_atoms": 0.429, "formation_energy_eV_per_atom": -0.589, "structure_is_from": "the Materials Project"}, {"formula": "NaAs", "space_group": "P2_1/c", "share_of_atoms": 0.143, "formation_energy_eV_per_atom": -0.509, "structure_is_from": "the Materials Project"}], "energy_above_that_mixture_meV_per_atom": 61}, "structure": {"cell": {"a": 16.499, "b": 4.388, "c": 12.056, "beta": 127.99}, "sites": [["Na", "4i", 0.1106, 0, 0.4771], ["Na", "4i", 0.2264, 0, 0.8207], ["In", "4i", 0.0983, 0, 0.1671], ["In", "4i", 0.4539, 0, 0.2024], ["As", "4i", 0.1234, 0, 0.9684], ["As", "4i", 0.3423, 0, 0.676], ["As", "4i", 0.4141, 0, 0.3829]], "relaxed_in": "r²SCAN+rVV10", "before_relaxation": {"source": "a calculated one from the Alexandria database", "space_group": "C2/m", "cell": {"a": 16.869, "b": 4.452, "c": 12.221, "beta": 127.58}, "sites": [["Na", "4i", 0.1148, 0, 0.4794], ["Na", "4i", 0.2269, 0, 0.8223], ["In", "4i", 0.0968, 0, 0.1654], ["In", "4i", 0.4558, 0, 0.2038], ["As", "4i", 0.1219, 0, 0.966], ["As", "4i", 0.3431, 0, 0.6779], ["As", "4i", 0.4158, 0, 0.3853]]}}, "notes_on_the_results": {"notes": ["The states at the Fermi level are averaged over about 0.1 eV. Its bands overlap so little that this average may be what gives it most of them, so they and the Sommerfeld coefficient are only rough.", "Through its 7 As, Na1 shares faces with 4 Na, edges with 5 Na and 3 In, and corners with 6 Na and 7 In. Through its 6 As, Na2 shares a face with 1 Na, edges with 5 Na and 5 In, and corners with 6 Na (Na–As–Na 134 to 145°) and 7 In. Through its 4 As, In1 shares edges with 3 Na and 3 In, and corners with 8 Na and 4 In (In–As–In 111 to 115°). Through its 4 As, In2 shares edges with 5 Na and 2 In, and corners with 6 Na and 4 In (In–As–In 107 to 115°).", "No moments survive from a start with parallel spins.", "It has no gap, as the valence and conduction bands overlap, by at least 0.04 eV.", "Its bands, in r²SCAN+rVV10, touch or overlap only slightly, and that functional can close a real gap."], "on_the_method": {"known_error": "On compounds with a large volume per atom in our tests, it missed measured formation enthalpies by 0.06 eV per atom and volumes by 1.7% on average. Its competing phases and elements may have used any of our builds. Put on one zero, their energies agreed within 0.13 meV per atom in nine of ten, but about one magnetic run in fifty ended in another state."}}, "run_times": {"relaxation_and_ground_state": ["The learned potential PET-MAD, first guess at the structure, which DFT may not use (14 atoms): 12 s on 4 vCPUs (AMD EPYC).", "r²SCAN+rVV10 single point, 4 runs (14 atoms): from 9 s (36 k-points, spin-polarised) to 18 s (300 k-points) on 16 vCPUs (Intel Xeon), summing to 55 s.", "r²SCAN+rVV10 relaxation (14 atoms, 120 k-points, 7 steps): 24 s on 16 vCPUs (Intel Xeon).", "r²SCAN+rVV10 single point with band energies, 3 runs (14 atoms, 135 k-points): from 17 s (bands at 51 k-points) to 36 s (bands at 180 k-points) on 16 vCPUs (Intel Xeon), summing to 73 s.", "Together these used 41 vCPU-minutes."]}}